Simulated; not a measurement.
{"formula": "AlZrSbO6", "space_group": "P4_2nm", "property": "band gap under pressure", "method": {"name": "r²SCAN, from cells of slightly less and more volume with the shape and atoms relaxed, at 0 K", "program": "dft", "known_error": "In our tests of r²SCAN on nine mostly stiff crystals without moments, the gap's dE/d ln V was on average 1.0 eV from the measured one and its dE/dP 7 meV per GPa, though a soft crystal's error per GPa can be many times that."}, "notes": ["The slopes leave out spin–orbit coupling, which can change them.", "The remaining notes are on the crystal's structure and ground state.", "The gap in r²SCAN is typically 20 to 30% too narrow, by our tests."], "structure": {"cell": {"a": 4.658, "c": 9.209}, "sites": [["Al", "2a", 0, 0, 0], ["Zr", "2a", 0, 0, 0.3315], ["Sb", "2a", 0, 0, 0.6663], ["O", "4c", 0.1839, 0.1839, 0.8373], ["O", "4c", 0.1973, 0.1973, 0.1557], ["O", "4c", 0.2049, 0.2049, 0.5073]], "relaxed_in": "r²SCAN", "starting_structure": "a calculated one from the Alexandria database"}, "values": {"gap_slope_with_pressure_meV_per_GPa": 14.4, "gap_slope_with_log_volume_eV": -3.08, "least_direct_gap_slope_with_log_volume_eV": -3.08, "hydrostatic_bulk_modulus_GPa": 213}, "ground_state": {"method": "r²SCAN", "program": "dft", "energy_above_hull_meV_per_atom": 60, "band_gap_eV": 3.26, "band_gap_with_spin_orbit_eV": 3.26, "magnetic_order": "none"}, "notes_on_the_results": {"notes": ["With 2% less and more volume (steps of 0.02 in ln V), and the shape and atoms relaxed, the pressure changes by +4.48 and −4.06 GPa, which is a bulk modulus of 213 GPa. Each 1% of volume changes a by 0.39% and c by 0.22%.", "The r²SCAN gap changes by +61 meV when squeezed and by −62 meV when stretched, so dE/d ln V is −3.08 eV and dE/dP is 14.4 meV per GPa.", "The gap stays direct, so the least direct gap has nearly the same slope."]}, "run_times": {"this_property": ["r²SCAN relaxation in a fixed cell, 5 runs (18 atoms, 192 k-points): from 12 s (2 steps) to 21 s (5 steps) on 16 vCPUs (AMD EPYC), summing to 81 s.", "r²SCAN single point with band energies, 3 runs (18 atoms, 75 k-points, bands at 30 k-points): 21 s each on 4 vCPUs (AMD EPYC), summing to 63 s.", "Together these used 26 vCPU-minutes."]}}